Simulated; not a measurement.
{"formula": "Rb2Cu2TiS4", "space_group": "P4_2/mcm", "property": "point defect", "of": {"defect": "N on S's site"}, "method": {"name": "DD-RSH-CAM supercell at one k-point, with the atoms held where r²SCAN left them after a search in PBEsol, and corrected for its size", "program": "VASP 6.6.1, with our DFT code for the band gap and the permittivities, and pydefect 0.10.1 for the correction", "known_error": "Four deep acceptors' levels were 0.4 to 1.2 eV deeper than measured."}, "notes": ["Charges from +3 to −1 were calculated, in a supercell of 72 atoms whose images lie 11.2 Å apart. There, at one mean-value k-point, away from Γ, VASP relaxed 16 defect structures with PBEsol, and then, with r²SCAN, the best at each charge that the defect held. A relaxation stops, often at its first step in the second functional, once it is predicted to gain under 4 meV more in the first or 8 meV in the second, and that gain is counted. One that runs out of steps may have up to 50 meV left. The size correction (after Kumagai and Oba) uses a static permittivity of 7.1 to 8.1 by axis.", "Only the nearest neighbours are listed, so longer bonds may be left out.", "The remaining notes are on the crystal's structure and ground state.", "r²SCAN puts Cu's and Ag's filled d levels too high, so such a compound's gap is typically 0.6 to 1.1 eV too narrow, and can close."], "caution": "Some of these results are doubtful; see the notes after them.", "structure": {"cell": {"a": 5.591, "c": 13.294}, "sites": [["Rb", "4i", 0.2611, 0.2611, 0], ["Cu", "4e", 0, 0.5, 0.25], ["Ti", "2b", 0, 0, 0.25], ["S", "8o", 0.2387, 0.2387, 0.3454]], "relaxed_in": "r²SCAN", "starting_structure": "a measured one from the Crystallography Open Database"}, "values": {"host_band_gap_eV": 3.59, "stable_charges": [0, -1], "transition_levels": [{"charges": "0/-1", "above_valence_band_eV": 1.78, "below_conduction_band_eV": 1.81}]}, "ground_state": {"method": "r²SCAN", "program": "our DFT code", "energy_above_hull_meV_per_atom": 0, "magnetic_order": "none"}, "notes_on_the_results": {"notes": ["VASP then ran DD-RSH-CAM on four of the defect's structures and on the perfect cell, with the atoms held. Those are the states that were stable in r²SCAN or might become so, and the hybrid hasn't tested any other charge. The valence-band top is the perfect cell's highest level, moved by r²SCAN's step from its k-point to the true top, and the gap of 3.6 eV is DD-RSH-CAM's by our DFT code. DD-RSH-CAM's share of exact exchange falls from 100% at short range to 20% at long range, which is the inverse of the crystal's electronic permittivity, and is half way between at 0.4 Å. Where a band edge is made of d levels whose shell isn't full, DD-RSH-CAM's gap can be far too wide: by 1 to 3 eV in the monoxides from MnO to NiO (Liu et al., 2020, J. Phys.: Condens. Matter 32, 015502). In our tests it is 0.7 eV too wide in TiO₂, whose shell is empty, and in LiCoO₂, whose cobalt has no moment, it is 6.5 eV where HSE06 gives 4.2. In our tests DD-RSH-CAM gives Cu₂O its measured gap, but makes those of CuCl, CuBr and CuI 0.5 to 0.8 eV too wide.", "As the Fermi level rises through the gap, the defect's charge goes from 0 to −1. (0/−1) lies 1.78 eV above the valence-band top and 1.81 eV below the conduction-band bottom. No positive state was found to be stable in the gap (though the crossing (+1/0) lies only 0.42 eV inside the valence band).", "Counting from the valence-band top, the study from r²SCAN's energies, in HSE06's gap of 2.6 eV, has (+1/0) at 0.36 eV; (0/−1) at 1.23 eV. That puts (+1/0) 2.28 eV and (0/−1) 1.41 eV below HSE06's conduction-band bottom.", "At a charge of −1, it has 1 Ti at 1.80 Å and 2 Cu at 2.02 Å, where S had 1 Ti at 2.27 Å and 2 Cu at 2.35 Å, and lies 0.4 Å off the site. At a charge of 0, with one unpaired electron and 82% of the atoms' spin on one Cu, it has 1 Ti at 1.84 Å and 2 Cu at 1.94 Å, where S had 1 Ti at 2.27 Å and 2 Cu at 2.35 Å, and lies 0.5 Å off the site.", "At a charge of 0, DD-RSH-CAM leaves a force of 2.0 eV/Å, net of any in the perfect cell, on an atom, so that state might gain up to some tenths of an eV by relaxing."]}, "run_times": {"this_property": ["Our DFT code, r²SCAN DFPT permittivity and Born charges with their ground state (18 atoms, 32 k-points, further k-points of its own for the field's response): 22 s on 16 vCPUs (AMD EPYC).", "Our DFT code, RPA@r²SCAN dielectric matrix at one q-point with its ground state (18 atoms, 2 k-points, 1,734 empty bands, 150 eV screening cutoff): 63 s on 16 vCPUs (AMD EPYC).", "Our DFT code, DD-RSH-CAM single point (18 atoms, 32 k-points): 67 s on 16 vCPUs (AMD EPYC).", "Our DFT code, DD-RSH-CAM's screened stand-in single point with band energies (18 atoms, 32 k-points, bands at 1 k-point): 68 s on 16 vCPUs (AMD EPYC).", "Our DFT code, r²SCAN single point (18 atoms, 32 k-points): 9 s on 4 vCPUs (AMD EPYC).", "Our DFT code, HSE06 single point with band energies (18 atoms, 32 k-points, bands at 1 k-point): 68 s on 16 vCPUs (Intel Xeon).", "Our DFT code, r²SCAN single point with band energies (18 atoms, 64 k-points, bands at 4 k-points): 28 s on 4 vCPUs (Intel Xeon).", "Our DFT code, r²SCAN DFPT Γ-point phonons, permittivity and Born charges with their ground state (18 atoms, 32 k-points, further k-points of its own for the field's response): 53 s on 16 vCPUs (Intel Xeon).", "pydefect, finite-size charge corrections, 24 runs: 1 to 4 s each on 4 vCPUs (AMD EPYC), summing to 58 s.", "Its runs, timed or not, include those on the perfect crystal, and the semilocal search for the defect's structures."]}}